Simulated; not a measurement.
{"formula": "La6MgCo3", "space_group": "Cmc2_1", "property": "magnetic ground state among collinear orders", "method": {"name": "r²SCAN", "program": "dft", "known_error": "On metals of V to Ni other than oxides and halides in our tests, it told rightly whether a magnet has a net moment or is an antiferromagnet in 82 of 96, made strong magnets' net moments 14% too large on average, and gave moments to 13 of 22 that have no magnetic order. Its competing phases and elements may have used any of our builds. Put on one zero, their energies agreed within 0.13 meV per atom in nine of ten, but about one magnetic run in fifty ended in another state."}, "notes": ["r²SCAN puts the magnetic metals Cr, Fe and Co too low in energy beside many of their compounds, so one that has been made can seem unstable, most of all where that element is among its competing phases."], "caution": "Some of these results are doubtful; see the notes after them.", "values": {"magnetic_order": "none", "kind_of_order_is_decided_in_this_method": true, "net_moment_μB_per_formula_unit": 0.0}, "structure": {"cell": {"a": 11.265, "b": 13.646, "c": 7.14}, "sites": [["La", "4a", 0, 0.0275, 0], ["La", "4a", 0, 0.2368, 0.2858], ["La", "8b", 0.1563, 0.468, 0.4795], ["La", "8b", 0.2317, 0.1878, 0.5869], ["Mg", "4a", 0, 0.3227, 0.82], ["Co", "4a", 0, 0.3997, 0.1775], ["Co", "8b", 0.1928, 0.1105, 0.2917]], "relaxed_in": "r²SCAN", "starting_structure": "a calculated one from the Alexandria database"}, "ground_state": {"method": "r²SCAN", "program": "dft", "energy_above_hull_meV_per_atom": 120}, "notes_on_the_results": {"notes": ["The crystal's relaxation moved far from the starting structure.", "No lower state came from starting with parallel or opposed spins."]}}